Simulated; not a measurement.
{"formula": "Na2PuSnCl8", "space_group": "P2/m", "property": "electric field gradients and quadrupole couplings", "method": {"name": "r²SCAN+U (U = 1 eV on Pu)", "program": "dft", "known_error": "In our tests on 74 crystals, none a known magnet or with a U, 83 quadrupole couplings lay typically 10% from the measured ones, but small ones can be far off, and in four salts with nearly degenerate d orbitals Fe's Mössbauer splittings were mostly 1.6 to 3 times too large."}, "notes": ["The gradients are for atoms at rest. Vzz is the tensor's principal value of largest size. A coupling is the size of eQVzz/h, for the isotope's tabulated quadrupole moment Q (Stone, IAEA, INDC(NDS)-0833, 2021). A site's number counts its element's sites in the structure's order.", "Spin–orbit coupling is left out, which can move the gradients at and beside Pu and Sn. In our tests it moved some heavy elements' by next to nothing, and Bi's in Bi₂Se₃ by over half.", "The gradients are those of the magnetic state, whose order, uneven filling of the orbitals or slight distortion can give a site a gradient or an asymmetry that the structure's symmetry forbids. Where it makes a site's atoms differ, the largest is given. An NQR line leaves out the hyperfine field of that order, which would split it.", "The remaining notes are on the crystal's structure and ground state.", "r²SCAN+U can choose the wrong magnetic order, or give one to a crystal that really has none."], "caution": "Some of these results are doubtful; see the notes after them.", "structure": {"cell": {"a": 6.25, "b": 8.359, "c": 6.468, "beta": 92.94}, "sites": [["Na", "2i", 0, 0.2519, 0], ["Pu", "1g", 0.5, 0, 0.5], ["Sn", "1h", 0.5, 0.5, 0.5], ["Cl", "2m", 0.2277, 0, 0.1692], ["Cl", "2n", 0.2321, 0.5, 0.1853], ["Cl", "4o", 0.2837, 0.2583, 0.661]], "relaxed_in": "r²SCAN+U (U = 1 eV on Pu)", "starting_structure": "a calculated one from the Alexandria database"}, "values": {"sites": {"Na": {"Vzz_1e21_V_per_m2": 0.62, "asymmetry": 0.32, "isotope": "23Na", "quadrupole_coupling_size_MHz": 1.57, "highest_NQR_line_MHz": 0.796}, "Pu": {"Vzz_1e21_V_per_m2": null}, "Sn": {"Vzz_1e21_V_per_m2": -8.69, "asymmetry": 0.4}, "Cl1": {"Vzz_1e21_V_per_m2": 3.94, "asymmetry": 0.47, "Vzz_axis": "towards a neighbouring Pu", "isotope": "35Cl", "quadrupole_coupling_size_MHz": 7.78, "highest_NQR_line_MHz": 4.03}, "Cl2": {"Vzz_1e21_V_per_m2": 16.1, "asymmetry": 0.18, "Vzz_axis": "towards a neighbouring Sn", "isotope": "35Cl", "quadrupole_coupling_size_MHz": 31.8, "highest_NQR_line_MHz": 16.0}, "Cl3": {"Vzz_1e21_V_per_m2": 9.69, "asymmetry": 0.89, "Vzz_axis": "towards a neighbouring Sn", "isotope": "35Cl", "quadrupole_coupling_size_MHz": 19.1, "highest_NQR_line_MHz": 10.8}}}, "ground_state": {"method": "r²SCAN+U", "program": "dft", "energy_above_hull_meV_per_atom": 82, "magnetic_order": "antiferromagnetic"}, "notes_on_the_results": {"notes": ["In 10²¹ V/m², Vzz comes out as +37.5 (asymmetry 0.73) at Pu. That isn't given as a value, since the f shell may be partly filled, and this calculation can't be relied on for which of its orbitals are filled.", "By Löwdin's projections, Cl1's p orbital along the axis of Vzz holds 1.79 electrons, and the two across it 1.88 each on average; Cl2's p orbital along the axis of Vzz holds 1.65 electrons, and the two across it 1.94 each on average; Cl3's p orbital along the axis of Vzz holds 1.70 electrons, and the two across it 1.87 each on average. These counts move charge from anions to cations, so they compare only between sites with like neighbours, and to about 0.03 electron. In our tests such counts followed large changes of a gradient, but not always those of about 10%.", "Where the asymmetry is near 1, Vzz's sign and axis say little.", "The remaining notes are on the crystal's structure and ground state.", "The ground state's moments on plutonium are the spins alone, without the orbital moments that spin–orbit coupling brings. The real moments on plutonium, and their order, may be quite different, or they may vanish.", "The electrons with a U may settle in several states, and this is the lowest that a search found in this cell."]}, "run_times": {"this_property": ["r²SCAN+U single point with electric field gradients (24 atoms, 128 k-points, spin-polarised): 1.7 min on 16 vCPUs (Intel Xeon).", "r²SCAN+U single point (24 atoms, 128 k-points, spin-polarised): 2.2 min on 16 vCPUs (Intel Xeon).", "Together these used 62 vCPU-minutes."]}}